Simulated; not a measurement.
{"formula": "ThP4O12", "space_group": "P-1", "property": "refractive index and optical absorption", "method": {"name": "r²SCAN by independent particles, moved to HSE06's gap, without excitons, local fields, phonons or spin–orbit coupling", "program": "dft", "known_error": "In our tests on 54 crystals with direct gaps over 1.2 eV, it missed the refractive index measured below the gap by 3% on average, while Abbe numbers were about a quarter too high, and absorption near the edge was often only half the measured."}, "notes": ["The onsets share the error of HSE06's gap. In our tests on 19 crystals other than halides to which it gave over 6 eV, HSE06 missed the measured gap, mostly an edge of absorption, by 0.65 eV on average, and was usually too narrow.", "Coordinates of k are in the reciprocal axes of the conventional cell.", "The remaining notes are on the crystal's structure and ground state.", "The gap in r²SCAN is typically 20 to 30% too narrow, by our tests.", "With spin–orbit coupling a gap in r²SCAN is usually too narrow, so it needn't be nearer the real one than the gap without."], "caution": "The crystal's structure or ground state is in some doubt; see the notes after the results.", "structure": {"cell": {"a": 8.272, "b": 8.814, "c": 14.698, "alpha": 78.44, "beta": 74.81, "gamma": 62.29}, "sites": [["Th", "2i", 0.0926, 0.1609, 0.1098], ["Th", "2i", 0.3726, 0.3268, 0.3921], ["P", "2i", 0.1124, 0.3522, 0.6413], ["P", "2i", 0.1196, 0.0784, 0.3687], ["P", "2i", 0.2347, 0.7459, 0.4952], ["P", "2i", 0.2485, 0.0133, 0.7432], ["P", "2i", 0.2662, 0.7224, 0.0204], ["P", "2i", 0.303, 0.469, 0.7463], ["P", "2i", 0.3768, 0.3744, 0.1231], ["P", "2i", 0.3969, 0.134, 0.8671], ["O", "2i", 0.0742, 0.4979, 0.3468], ["O", "2i", 0.0904, 0.7917, 0.5936], ["O", "2i", 0.0924, 0.2011, 0.7173], ["O", "2i", 0.1343, 0.0668, 0.267], ["O", "2i", 0.1296, 0.5945, 0.8004], ["O", "2i", 0.1291, 0.9003, 0.4232], ["O", "2i", 0.1549, 0.9243, 0.8179], ["O", "2i", 0.1616, 0.6765, 0.9708], ["O", "2i", 0.1653, 0.8834, 0.0684], ["O", "2i", 0.2013, 0.2873, 0.5461], ["O", "2i", 0.2197, 0.3574, 0.1021], ["O", "2i", 0.2246, 0.1769, 0.9417], ["O", "2i", 0.2438, 0.5886, 0.4671], ["O", "2i", 0.2544, 0.1226, 0.3934], ["O", "2i", 0.2592, 0.3863, 0.6745], ["O", "2i", 0.3568, 0.5665, 0.096], ["O", "2i", 0.3578, 0.9284, 0.6544], ["O", "2i", 0.3844, 0.0541, 0.7825], ["O", "2i", 0.4098, 0.745, 0.5042], ["O", "2i", 0.4097, 0.3063, 0.8143], ["O", "2i", 0.4137, 0.3222, 0.2207], ["O", "2i", 0.421, 0.9806, 0.1052], ["O", "2i", 0.445, 0.5276, 0.6896], ["O", "2i", 0.4432, 0.7341, 0.9504]], "relaxed_in": "r²SCAN", "starting_structure": "a calculated one from the Materials Project"}, "values": {"refractive_index_at_long_wavelengths": 1.62, "electronic_permittivity": 2.61, "refractive_index_at_589_nm": 1.63, "refractive_index_at_589_nm_by_polarisation": {"at 42° from b": 1.61, "at 34° from c": 1.63, "at 39° from a": 1.64}, "birefringence_at_long_wavelengths": 0.026, "birefringence_at_589_nm": 0.027, "abbe_number": 77, "onset_of_direct_absorption_at_1_per_μm_eV": 7.71, "onset_above_band_gap_eV": 0.02, "onset_of_direct_absorption_at_10_per_μm_eV": 7.88, "direct_absorption_at_589_nm_per_μm": 0, "efficiency_of_an_ideal_solar_cell_0.5_μm_thick_by_direct_absorption_percent": 0.0}, "ground_state": {"method": "r²SCAN", "program": "dft", "energy_above_hull_meV_per_atom": 0, "magnetic_order": "none"}, "notes_on_the_results": {"notes": ["Every transition is moved up by 1.62 eV, which makes the least direct gap 7.69 eV, as in HSE06. That is also its band gap.", "The transition across r²SCAN's least direct gap, at a point near k = (0.2, −0.07, 0.33), is weak: its Kane energy 2|p|²/m is 0.06 eV, as a mean over polarisations. That is summed over the 3 transitions within about 0.03 eV of the lowest. The first transition at that point whose mean Kane energy is 1 eV or more lies 1.69 eV higher.", "The polarisations' onsets lie close together: their spread, from where one reaches 1 per μm to where all do, is 0.06 eV.", "Up to 15 eV, the mean ε₂, smoothed by 0.1 eV, has peaks of 1.2 at 8.2 eV and 3.6 at 12.2 eV.", "The remaining notes are on the crystal's structure and ground state.", "The ground state's band edges weren't searched for again with spin–orbit coupling, so its gap with that may be too wide."]}, "run_times": {"this_property": ["HSE06 single point with band energies (68 atoms, 8 k-points, bands at 6 k-points): 55 s on 32 vCPUs (AMD EPYC).", "r²SCAN single point with independent-particle optics (68 atoms, 24 k-points, 12-point k-mesh for the optics, 466 bands, k·p interpolation between the k-points): 1.8 min on 16 vCPUs (AMD EPYC).", "r²SCAN single point with independent-particle optics (68 atoms, 24 k-points, 1 k-point for the optics, 184 empty bands): 94 s on 16 vCPUs (Intel Xeon).", "Together these used 82 vCPU-minutes."]}}